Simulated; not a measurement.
{"formula": "CrAl2", "space_group": "Pnma", "property": "surface energy and work function", "of": {"face": "(0 0 1)", "terminations": ["half a plane of Cr, with Al at 1.24 Å beneath it as cut", "half a plane of Cr, with Al at 0.14 Å beneath it as cut"]}, "method": {"name": "r²SCAN on a slab", "program": "dft", "known_error": "In our r²SCAN tests on four faces of Fe and Ni, work functions were 0.25 to 1.0 eV too low, and Fe's mean surface energy matched measurement; other magnets' are untested."}, "notes": ["The slab was started in the crystal's magnetic order, and no other was tried at the face.", "The surface stress is rough: in our test on one face of a metal, it went from 0.8 to 1.9 N/m with the mesh and the thickness.", "The moments are sizes, for each element's outermost atoms, however deep those lie. Each is within a sphere whose radius is about 0.4 of its atom's shortest bond, so a change in that bond at the face changes the value by that alone.", "The cut leaves half of one plane on each side, and a face that ends in a whole plane can have very different values.", "The cut breaks 33.1 Cr–Al (2.67 to 2.82 Å), 23.6 Al–Al (2.72 to 2.82 Å) and 4.7 Cr–Cr (2.83 Å) bonds per nm², for the two new faces together.", "The slab's two sides differ, so its energy and stress are their means, and any pair of numbers is in the order of the terminations.", "The slab is bare and stoichiometric. A learned potential (PET-OMat) chose its cut and starting positions, from which r²SCAN relaxed it, with its middle held. A reconstruction may have been missed, and no other thickness was tried.", "The remaining notes are on the crystal's structure and ground state.", "r²SCAN puts the magnetic metals Cr, Fe and Co too low in energy beside many of their compounds, so one that has been made can seem unstable, most of all where that element is among its competing phases.", "r²SCAN can give a metal moments that are too large, or that the real one lacks, and can choose the wrong order.", "r²SCAN's large moments on Cr made several metals' volumes over 5% too large in our tests."], "structure": {"cell": {"a": 5.493, "b": 3.855, "c": 8.367}, "sites": [["Cr", "4c", 0.1218, 0.25, 0.0942], ["Al", "4c", 0.1276, 0.25, 0.7577], ["Al", "4c", 0.1281, 0.25, 0.4228]], "relaxed_in": "r²SCAN", "starting_structure": "a calculated one from the Alexandria database", "slab": {"atoms": 48, "thickness_A": 16.7, "surface_cell": {"a": 5.49, "b": 7.71, "gamma": 90.0}}}, "values": {"mean_surface_energy_J_per_m2": 1.69, "work_function_eV": [3.75, 4.03], "mean_tensile_surface_stress_averaged_over_directions_N_per_m": 0.8, "outer_atoms_move_out_from_slab_middle_A": [{"Cr": -0.14}, {"Cr": -0.08}], "moment_within_spheres_of_topmost_atoms_μB": [{"Cr": 3.79}, {"Cr": 3.58}], "their_moment_within_spheres_in_the_crystal_μB": [{"Cr": 2.95}, {"Cr": 2.95}]}, "ground_state": {"method": "r²SCAN", "program": "dft", "energy_above_hull_meV_per_atom": 64, "magnetic_order": "antiferromagnetic"}, "notes_on_the_results": {"notes": ["Another cut of this face gives 1.53 J/m², as the mean of its two sides.", "Another cut of this face gives 1.68 J/m²."]}, "run_times": {"this_property": ["The learned potential PET-OMat, first guess at the structure, which DFT may not use (12 atoms): 13 s on 4 vCPUs (Intel Xeon).", "The learned potential PET-OMat, screening and relaxations of candidate slabs, 3 runs (at most 96 atoms): from 47 s (1 face) to 3.9 min (15 faces) on 16 vCPUs (AMD EPYC), summing to 5.8 min.", "r²SCAN relaxation in a fixed cell, 5 runs (spin-polarised, cell with vacuum): from 87 s (24 atoms, 70 k-points, 5 steps) to 6.0 min (60 atoms, 21 k-points, 5 steps) on 16 vCPUs (Intel Xeon), summing to 16 min.", "r²SCAN single point, 9 runs (spin-polarised): from 48 s (12 atoms, 1,200 k-points) to 5.7 min (48 atoms, 80 k-points, cell with vacuum) on 16 vCPUs (Intel Xeon), summing to 19 min.", "Together these used 11 vCPU-hours.", "These runs were for 5 cuts of its faces together."]}}